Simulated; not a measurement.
{"formula": "La8Cu7O19", "space_group": "C2/c", "property": "band gap and magnetic moments under pressure", "method": {"name": "r²SCAN, from cells of slightly less and more volume with the shape and atoms relaxed, at 0 K", "program": "dft", "known_error": "In our tests of r²SCAN on nine mostly stiff crystals without moments, the gap's dE/d ln V was on average 1.0 eV from the measured one and its dE/dP 7 meV per GPa, though a soft crystal's error per GPa can be many times that, and those tests say nothing of a magnet's slopes."}, "notes": ["The remaining notes are on the crystal's structure and ground state.", "r²SCAN can choose the wrong magnetic order, or give one to a crystal that really has none."], "caution": "Some of these results are doubtful; see the notes after them.", "values": {"gap_slope_with_pressure_meV_per_GPa": null, "gap_slope_with_log_volume_eV": null, "least_direct_gap_slope_with_log_volume_eV": 2.08, "log_moment_slope_with_log_volume": 0.4, "hydrostatic_bulk_modulus_GPa": 146}, "structure": {"cell": {"a": 13.846, "b": 3.76, "c": 34.525, "beta": 99.69}, "sites": [["La", "8f", 0.0531, 0.0063, 0.4233], ["La", "8f", 0.0635, 0.0302, 0.6824], ["La", "8f", 0.1822, 0.0235, 0.7884], ["La", "8f", 0.1989, 0.4542, 0.1066], ["Cu", "4e", 0, 0.4738, 0.25], ["Cu", "8f", 0.0873, 0.3712, 0.5228], ["Cu", "8f", 0.1202, 0.478, 0.3581], ["Cu", "8f", 0.2347, 0.495, 0.9692], ["O", "4e", 0, 0.9735, 0.25], ["O", "8f", 0.0455, 0.445, 0.1282], ["O", "8f", 0.0487, 0.4736, 0.97], ["O", "8f", 0.062, 0.4758, 0.3036], ["O", "8f", 0.1124, 0.0644, 0.5682], ["O", "8f", 0.1205, 0.0228, 0.8579], ["O", "8f", 0.1623, 0.4628, 0.2306], ["O", "8f", 0.1787, 0.4918, 0.4137], ["O", "8f", 0.2213, 0.0396, 0.6646], ["O", "8f", 0.2364, 0.4944, 0.5276]], "relaxed_in": "r²SCAN", "starting_structure": "a calculated one from the Materials Project"}, "ground_state": {"method": "r²SCAN", "program": "dft", "energy_above_hull_meV_per_atom": 31, "band_gap_eV": 0.54, "magnetic_order": "antiferromagnetic"}, "notes_on_the_results": {"notes": ["With 2% less and more volume (steps of 0.02 in ln V), and the shape and atoms relaxed, in the same magnetic order, the pressure changes by +3.06 and −2.77 GPa, which is a bulk modulus of 146 GPa. Each 1% of volume changes a by 0.38%, b by 0.27% and c by 0.34%, and the angles too.", "The r²SCAN gap changes by −50 meV when squeezed and by +36 meV when stretched. Those make no single slope, as the bottom of the conduction bands moves to another k-point when stretched. The squeezed side alone gives a dE/d ln V of 2.50 eV and the stretched side 1.82, and neither counts as a result.", "The least direct gap changes by −45 meV when squeezed and by +39 meV when stretched, so its dE/d ln V is 2.08 eV and its dE/dP is −14.3 meV per GPa.", "The integral of the spin density's size, which is 0.16 μB per atom, changes by −0.82% when squeezed and by +0.79% when stretched, so d ln m/d ln V is 0.40.", "The remaining notes are on the crystal's structure and ground state.", "Without a U, the gap in r²SCAN of a compound with moments on an open d shell can be several times too narrow."]}, "run_times": {"this_property": ["r²SCAN relaxation in a fixed cell, 9 runs (136 atoms, 30 k-points, spin-polarised): from 15 min (4 steps) to 34 min (6 steps) on 16 vCPUs (AMD EPYC), summing to 3.4 h.", "r²SCAN single point with band energies, 3 runs (136 atoms, 30 k-points, spin-polarised): from 7.5 min to 9.5 min (both of those: bands at 24 k-points) on 16 vCPUs (AMD EPYC), summing to 25 min.", "Together these used 61 vCPU-hours."]}}